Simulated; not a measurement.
{"formula": "Ca3InGa3", "space_group": "C2/m", "property": "plasma frequency and Fermi velocity", "method": {"name": "r²SCAN", "program": "The DFT code and BoltzTraP2 26.3.1", "known_error": "In our tests on 28 metals, its plasma frequencies missed the measured ones by 13% in the median and were mostly too high, most of all in the magnets Fe and FeSn, at 1.7 and 2.6 times the measured."}, "notes": ["BoltzTraP2 interpolated the bands from 1256 irreducible k-points. The sums over the Fermi surface are at 300 K, without spin–orbit coupling. The plasma frequency is Drude's, unscreened. All electrons are taken to have one mean free path λ, which isn't calculated. Correlations that make electrons heavier are left out."], "structure": {"cell": {"a": 11.24, "b": 4.547, "c": 14.817, "beta": 110.28}, "sites": [["Ca", "4i", 0.0255, 0, 0.3755], ["Ca", "4i", 0.1076, 0, 0.925], ["Ca", "4i", 0.2385, 0, 0.2204], ["In", "4i", 0.2602, 0, 0.6058], ["Ga", "4i", 0.3793, 0, 0.4596], ["Ga", "4i", 0.3993, 0, 0.9255], ["Ga", "4i", 0.4689, 0, 0.7767]], "relaxed_in": "r²SCAN", "starting_structure": "a calculated one from the Alexandria database"}, "values": {"plasma_frequency_eV": 2.92, "rms_fermi_velocity_1e5_m_per_s": 4.2, "resistivity_times_mean_free_path_1e-16_ohm_m2": 25.6, "lowest_plasma_frequency_eV": 2.46, "highest_plasma_frequency_eV": 3.6, "resistivity_times_mean_free_path_along_best_axis_1e-16_ohm_m2": 17.2, "resistivity_times_mean_free_path_along_worst_axis_1e-16_ohm_m2": 38.8}, "ground_state": {"method": "r²SCAN", "program": "dft", "energy_above_hull_meV_per_atom": 36, "magnetic_order": "none"}, "notes_on_the_results": {"notes": ["The plasma frequency is 3.60 eV along b, 2.57 at 6° from a and 2.46 at 6° from the normal to the ab plane, with a root mean square of 2.92. On their own k-mesh, these sums have 0.47 states per eV and atom at the Fermi level.", "The resistivity times λ is 17.2 × 10⁻¹⁶ Ω m² along b, 29.9 at 4° from a and 38.8 at 4° from the normal to the ab plane, with a harmonic mean of 25.6."]}, "run_times": {"this_property": ["r²SCAN single point with band energies, 7 runs (14 atoms, 144 k-points): from 16 s (bands at 69 k-points) to 75 s (bands at 1,256 k-points) on 16 vCPUs (AMD EPYC), summing to 5.5 min.", "BoltzTraP2, band interpolation and Boltzmann transport, 4 runs (14 atoms, 8 bands): from 3 s (69 irreducible k-points) to 11 s (1,256 irreducible k-points) on 4 vCPUs (AMD EPYC), summing to 23 s.", "Together these used 90 vCPU-minutes."]}}